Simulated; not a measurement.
{"film": "amorphous InGaZnO₄", "defect": "one added H", "method": "Plane-wave PAW DFT in VASP 6.6.1, with the potentials In_d, Ga_d_GW, Zn, O and H, at 450 eV, in a periodic amorphous cell of about 72 metal atoms, made self-consistent at the one k-point (¼, ¼, ¼). Each run begins with a rough one in PBEsol, which in a charged cell gives a BRMIX warning, as it starts from neutral atoms. Every run is a single point at a structure that r²SCAN relaxed in our DFT code, in a cell that a learned potential had quenched. A defect's structure is a minimum from a search about one site. It needn't be the lowest there, nor its charge the stable one. The cell has one defect for about 100 O, and a uniform background cancels any charge. Its O are matched to the perfect film's by the least movement, which also names any vacant site, and a distance from the defect is from the nearest of that site and its H. r²SCAN and LAK are meta-GGAs, and HSE06 is a screened hybrid. A quadrupole coupling, as NMR sees it, is C_Q = eQV_zz/h, where V_zz is the largest principal value in size of the electric field gradient at the nucleus, with the atoms at rest and no spin. η is that tensor's asymmetry, from 0 to 1, and near 1 the sign of C_Q means little. Q is 2.85783 for ²H, −25.58 for ¹⁷O, 772 for ¹¹⁵In, 107 for ⁷¹Ga and 122 for ⁶⁷Zn, in mb (Pyykkö, Mol. Phys. 116, 1328, 2018), the last good to 8%. The cores are frozen, so their polarisation is left out. The atoms described are any H, any hydroxyl's O, the nearest metal to any H on metal and, where electrons are trapped, the nearby metal or pair of metals whose spheres gain most s electrons in r²SCAN. Beside an H, those must also match the metals that hold the electrons in our DFT code. If that leaves no O or no metal, the most changed one is added, which is that within 4 Å whose 1s level the defect moves most, up or down. In, Ga and Zn count as bonded to O within 2.65, 2.35 and 2.5 Å, and to H within 2.45, 2.2 and 2.25, and H to O within 1.3.", "film's_making": "The film is modelled by 8 cubic, periodic and stoichiometric cells of 168 atoms, with no surface and no hydrogen of their own. A learned potential cooled each from a melt, at 10 K/ps from 1,900 to 700 K, at no pressure. r²SCAN relaxed the cells to zero pressure, though a cube keeps a shear stress of about 1 GPa, and aged them: it put a vacancy (neutral, and +2) or a proton at each O, or a hydride beside each metal atom, relaxed, undid that and relaxed again, and kept any form that was over 0.04 eV lower with no O–O or metal–metal bond. A wider search can still find lower ones. A sputtered or ALD film isn't made so, and its structure may differ.", "known_errors": "Against PySCF's r²SCAN with all electrons in 11 small molecules, the gradients at In, Ga and Zn were on average 10 to 12% too small with the usual potentials, and 2 to 4% with semicore ones, which free the next s and p shells. With either they were about 4% too small at O, and 3% too large at H. In four cells of amorphous InGaZnO₄, semicore potentials raised In's by 10%, Ga's by 9% and Zn's by 4%. No value here is corrected for that. In five defects' cells with the usual potentials, a cutoff of 600 eV or four k-points moved an element's in r²SCAN by under 1% on average. No larger cell was tried, and no second code has repeated a film.", "lab_check": "Against seven measured couplings of Zn, Ga and O in crystalline oxides and hydroxides, r²SCAN's median miss was 20%, which misses our bar of 15%, LAK's 20% and HSE06's 18%. r²SCAN's were 20 to 26% too small at three Ga, 43% at the one Zn, and up to 17% too large at three O. With semicore potentials, which we tried afterwards, its median miss was 18%. We found none at In or H, or in a film.", "series": "Quadrupole couplings: added H atoms in amorphous InGaZnO₄", "cell": {"name": "cell 2, site 83", "atoms_with_no_defect": "In24 Ga24 Zn24 O96", "side_Å": 12.93, "film's_density_g/cm³": 5.84}, "charge": "−1", "hydrogen_is": "H on metal", "atoms_within_4_Å_of_the_defect_or_described_below,_by_their_numbers_in_this_cell,_xyz_in_Å": "H 168: 0.00 0.00 0.00; Zn 63: 1.49 -0.51 -0.56; Zn 66: -1.09 -0.33 1.30; O 109: 0.39 2.40 0.44; O 159: -1.32 -2.12 0.51; Zn 48: 1.38 1.37 1.75; O 99: 0.21 0.18 2.81; Zn 58: 0.58 2.36 -1.47; O 158: 1.24 -2.24 -1.34; O 79: 2.12 1.05 -1.67; O 98: 2.78 0.28 0.79; O 107: -3.03 0.07 -1.00; O 164: -2.68 0.67 1.80; Zn 53: -2.61 -1.84 -0.89; O 101: -0.68 1.81 -2.90; In 21: 0.09 -1.96 -3.01; Ga 29: -3.34 1.38 0.24; Zn 57: 0.81 -1.59 3.22; O 93: -1.89 -1.45 -2.81; Ga 34: -0.31 -3.57 0.88; Zn 67: -1.08 3.41 1.02; In 4: -2.41 0.78 -2.85; O 87: -2.53 2.99 -0.21", "about_this_form": ["This form came from a search for H on metal, which usually isn't the lowest at this charge: in r²SCAN a hydroxyl beside a metal–metal bond is often lower.", "The film doesn't go back once this defect is undone, so its changes include a lasting rearrangement."], "nuclei": [{"nucleus": "²H of atom 168", "is": "an H on metal", "neighbours_(and_how_many_O_each_metal_has)": "Zn at 1.67 Å (3 O), Zn at 1.73 Å (3 O); nearest O at 2.47 and 2.55 Å", "C_Q_MHz": {"r²SCAN": 0.07, "LAK": 0.071, "HSE06": 0.073}, "η": {"r²SCAN": 0.16, "LAK": 0.15, "HSE06": 0.17}}, {"nucleus": "¹⁷O of atom 109", "is": "the most changed O within 4 Å", "neighbours_(and_how_many_O_each_metal_has)": "Zn at 1.87 Å (4 O), Zn at 1.92 Å (4 O), Zn at 1.94 Å (4 O), Zn at 2.14 Å (5 O)", "from_the_defect_Å": 2.47, "in_the_perfect_film": "Zn at 1.94 Å (4 O), Zn at 1.97 Å (4 O), Zn at 1.98 Å (4 O), Zn at 2.11 Å (4 O)", "moved_from_there_Å": 0.9, "in_the_perfect_film_in_r²SCAN": {"C_Q_MHz": 1.69, "η": 0.78}, "C_Q_MHz": {"r²SCAN": 2.89, "LAK": 2.78, "HSE06": 2.94}, "η": {"r²SCAN": 0.23, "LAK": 0.26, "HSE06": 0.23}}, {"nucleus": "⁶⁷Zn of atom 63", "is": "the nearest metal to an H on metal", "neighbours": "O at 1.91, 2.01 and 2.03 Å; H at 1.67 Å; nearest metal Zn at 2.98 Å", "from_the_defect_Å": 1.67, "in_the_perfect_film": "O at 1.90, 2.11, 2.12, 2.14 and 2.18 Å; nearest metal Ga at 2.82 Å", "moved_from_there_Å": 1.18, "in_the_perfect_film_in_r²SCAN": {"C_Q_MHz": -17.8, "η": 0.63}, "C_Q_MHz": {"r²SCAN": 19.2, "LAK": 19.7, "HSE06": 19.8}, "η": {"r²SCAN": 0.97, "LAK": 0.93, "HSE06": 0.94}}], "other_atoms_within_4_Å": {"columns": "the atom (and its neighbours), its distance from the defect in Å, C_Q in MHz in the perfect film in r²SCAN, the same here in r²SCAN, LAK and HSE06, and η here in r²SCAN", "rows": ["Zn 66 (3 O and 1 H, was 4 O) 1.73 17.8 23.5 23.8 23.8 0.69", "O 159 (GaZn2) 2.55 5.93 5.87 5.57 5.99 0.62", "Zn 48 (4 O) 2.61 9.0 -10.4 -10.6 -10.7 0.92", "O 99 (Zn4) 2.83 2.35 2.89 2.69 2.98 0.56", "Zn 58 (4 O) 2.84 16.2 23.8 24.5 24.4 0.50", "O 158 (In2Zn) 2.88 3.83 5.40 5.02 5.63 0.19", "O 79 (InGaZn2) 2.90 2.06 1.24 1.14 1.34 0.66", "O 98 (InGaZn2) 2.90 -2.71 -2.39 -2.29 -2.46 0.86", "O 107 (InGaZn) 3.19 4.36 4.50 4.15 4.72 0.29", "O 164 (InGaZn) 3.30 4.76 5.02 4.70 5.19 0.43", "Zn 53 (4 O) 3.32 20.0 20.5 20.9 21.0 0.82", "O 101 (InGaZn) 3.49 4.61 4.91 4.50 5.13 0.67", "In 21 (5 O) 3.59 -202 186 184 197 0.78", "Ga 29 (4 O) 3.63 11.2 12.1 12.0 12.5 0.81", "Zn 57 (4 O) 3.68 -22.9 -19.9 -20.1 -21.1 0.41", "O 93 (In2GaZn) 3.68 2.00 -1.75 -1.67 -1.82 0.83", "Ga 34 (4 O) 3.69 -16.5 -18.4 -18.5 -19.4 0.66", "Zn 67 (4 O) 3.72 -23.8 33.5 34.0 34.1 0.69", "In 4 (5 O) 3.82 -207 -211 -209 -225 0.83", "O 87 (InGaZn) 3.92 5.36 5.42 5.04 5.66 0.90"]}, "run_times": ["r²SCAN ground state, with core levels and field gradients, in VASP, 2 runs (168 to 169 atoms): 757 to 1,333 s each on 16 vCPUs (AMD EPYC, Intel Xeon).", "LAK ground state, with core levels and field gradients, in VASP (169 atoms): 879 s on 16 vCPUs (AMD EPYC).", "HSE06 ground state, with core levels and field gradients, in VASP (169 atoms): 3,493 s on 16 vCPUs (Intel Xeon)."]}